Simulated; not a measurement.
{"step": "SiClF2* → SiClF* + F*", "face": "NbSi₂(10-12)", "about": "Part of a network of reactions for the thermal atomic layer deposition of NbSi2 on itself. The slab was cut from the crystal at rev-vdW-DF2's lattice (a = 4.810, c = 6.607 Å), and is 7.6 Å thick, with its lowest 52% of atoms held and Si outermost. In rev-vdW-DF2 it had the lowest surface energy, by only 1 to 3%, of 24 endings of 6 low-index faces that aren't polar, each in its smallest cell, at chemical potentials midway between those of the film's equilibria with its two neighbouring solids. In rev-vdW-DF2's tests of this slab with Cl, CO and an adatom, a finer k-mesh than the energies' moved an energy of adsorption by up to 0.006 eV (0.5%), a wider cell (where the site was the same) by 0.01 eV (1.0%), and more held layers by 0.03 eV (2.5%), where the percentages are of those energies' mean size.", "method": "Plane-wave PAW DFT in our DFT code. rev-vdW-DF2 made the structures and vibrations, from starts that learned potentials proposed, and r²SCAN+rVV10, optB88-vdW and RPBE are single points on those structures. optB88-vdW is close kin to rev-vdW-DF2, so their agreement shows little, and RPBE has no dispersion, so it binds large fragments too weakly. A star marks what is adsorbed. Each fragment is alone in its cell on a clean face, where a film that grows is crowded and rough. Energies are electronic, with no zero-point energy unless they say so. The slab is Nb27Si60, with its lowest 45 atoms held, in a cell of 1.53 nm² by 22.5 Å, with a dipole correction. Its k-mesh is 2×2 shifted for structures and 3×3 shifted for energies, which are extrapolated from a Gaussian smearing of 0.2 eV. Each energy had a search for lower electronic states. rev-vdW-DF2's also tested for a magnet, and the other methods have spin only where it found one. Wavenumbers are with the slab held still, so by the reduced mass the stretch of a bond to one of its atoms is too low, by up to about half where that atom is much the lighter. Reactants and products are each at their lowest found, and apart, from runs that aren't among those timed here. Atoms count as bonded within 1.22 times the sum of their covalent radii plus 0.1 Å, and hollows of different stacking aren't told apart.", "search": "The learned potential PET-MAD began 18 scans and 40 guesses with the bonds half made, and refined the lowest, which it also tried at 24 other places. Another learned potential climbed from 32 copies of the lowest tops. DFT tried 4 of the lowest paths, and a lower one may exist. Moves between sites and conformers are taken to be faster than the step. One calculator jumped between all these structures, which is the likely cause of any warning on its trajectory's energy.", "known_errors": ["Against 15 barriers of small molecules on Ru, Rh, Ir and NiAl, derived from measurements (three are those of functionals that match molecular beams, one of them RPBE), the mean absolute error was 0.41 eV (46% of the mean size) in rev-vdW-DF2, 0.50 (55%) in r²SCAN+rVV10, 0.35 (39%) in optB88-vdW and 0.16 (18%) in RPBE. On average rev-vdW-DF2 put the 7 from the gas 0.56 eV (77%) too low, the 5 splittings on the surface 0.29 eV (31%) too low and the 3 recombinations 0.28 eV (22%) too high. In rev-vdW-DF2, 29 differences between them of over 0.2 eV (0.87 on average) were 58% off, and 86% had the right sign. So rev-vdW-DF2 missed our pass mark (0.2 eV and 25%, with differences under 50% off and 85% right in sign). RPBE met it. Trends between faces are barely tested. No measured case had a halogen, a precursor or a large ligand, or was on Mo or a silicide.", "A random 162 steps were searched again on PET-MAD alone, about three times as hard and from another seed. In rev-vdW-DF2 its top was over 0.1 eV lower (about 14% of a typical barrier) in 24, and that much higher in 11. Only 10 of the lower ones were converged saddles that lead to the products, and those were at most 0.5 eV lower.", "As a test of the program alone, VASP made r²SCAN+rVV10 single points on the same structures for 1099 steps of smaller fragments without spin. Its barriers differed from our DFT code's by a mean 0.004 eV (0.6% of their mean size), and by at most 0.03."], "outcome": "The top is a saddle that was converged on DFT's forces, with a negative curvature along its mode. DFT relaxations from its two sides gave the structures before and after it. Those could stop at 0.05 eV/Å, so either may be a shelf and no true minimum.", "top_above_the_reactants_eV": {"rev-vdW-DF2": 0.27, "r²SCAN+rVV10": 0.23, "optB88-vdW": 0.27, "RPBE": 0.13, "range": "0.14 eV, 62% of their mean size (0.04 eV without RPBE)"}, "reaction_energy_eV": {"rev-vdW-DF2": 0.26, "r²SCAN+rVV10": 0.19, "optB88-vdW": 0.25, "RPBE": 0.15, "range": "0.11 eV, 52% of their mean size (0.07 eV without RPBE)", "signs": "agree"}, "rates": {"about": "By transition-state theory, at kT/h over the highest in free energy of the top and the two sides, with no tunnelling, diffusion or count of equivalent paths. Where two fragments meet, a constant is per site, and is to be multiplied by both coverages. The adsorbate's atoms vibrate harmonically on a rigid slab, with imaginary modes and those under 50 cm⁻¹ raised to that, which understates the entropy of what is loosely bound.", "°C": [200, 300, 400], "forward": {"rev-vdW-DF2_zero_point_change_to_the_top_eV": -0.02, "rev-vdW-DF2_prefactor_over_the_top_at_300_°C_per_s": "3.4e+12", "log10_rate_constant_per_s": {"rev-vdW-DF2": [9.9, 10.4, 10.7], "r²SCAN+rVV10": [10.3, 10.7, 11.0], "optB88-vdW": [9.8, 10.3, 10.7], "RPBE": [11.3, 11.6, 11.7], "range": [1.5, 1.3, 1.0], "range_without_RPBE": [0.5, 0.4, 0.3]}}, "backward": {"rev-vdW-DF2_zero_point_change_to_the_top_eV": -0.01, "rev-vdW-DF2_prefactor_over_the_top_at_300_°C_per_s": "2.5e+12", "log10_rate_constant_per_s": {"rev-vdW-DF2": [12.3, 12.3, 12.3], "r²SCAN+rVV10": [12.0, 12.1, 12.1], "optB88-vdW": [12.2, 12.2, 12.2], "RPBE": [12.6, 12.6, 12.5], "range": [0.6, 0.5, 0.4], "range_without_RPBE": [0.3, 0.2, 0.2]}}}, "in_rev-vdW-DF2": {"apart": {"SiClF2*": "Si to 1 Nb; Cl to 1 Nb", "F*": "F to 1 Nb and 1 Si", "SiClF*": "Si to 1 Nb and 1 Si"}, "along_the_path": {"before": {"eV_against_the_top_on_the_structures_mesh": -0.01, "parting_F1–Si2_Å": 1.88, "bonded": "F to 1 Si; Si to 1 Nb and 1 Si"}, "top": {"eV_against_the_top_on_the_structures_mesh": 0.0, "parting_F1–Si2_Å": 2.13, "bonded": "F to 1 Si; Si to 1 Nb and 1 Si"}, "after": {"eV_against_the_top_on_the_structures_mesh": -0.17, "parting_F1–Si2_Å": 3.36, "bonded": "F to 1 Si; Si to 1 Nb and 1 Si"}}, "at_the_top": {"bonds_to_the_slab_Å": {"F1–Si(s)": [1.74], "Si2–Nb(s)": [2.53], "Si2–Si(s)": [2.7]}, "own_bonds_Å": {"F1–Si2": 2.13, "Si2–F3": 1.6, "Si2–Cl4": 2.07}, "bader_charge_e": -0.82, "bader_charges_e": {"F1": -0.88, "Si2": 1.64, "F3": -0.85, "Cl4": -0.73}, "work_function_eV": {"clean": 4.98, "with_it": 5.23}, "d_band_centre_of_the_bonded_atoms_when_clean_eV": 0.64, "largest_move_of_a_slab_atom_Å": 0.13, "wavenumbers_cm-1": "58i 25 67 87 113 165 190 243 292 482 517 839", "structure_Å": "F1 0.00 0.00 1.70; Si2 -1.13 1.81 1.73; F3 -2.07 1.21 2.89; Cl4 0.33 2.79 2.82; Si(s) -0.12 0.03 -0.03; Nb(s) -1.70 2.01 -0.73"}}, "run_times": ["a search for a fragment's poses with the learned potential PET-MAD (91 atoms): 627 s on 16 vCPUs (AMD EPYC).", "a search for a step's saddles with the learned potential PET-MAD (91 atoms): 438 s on 16 vCPUs (AMD EPYC).", "rev-vdW-DF2 search for a saddle and its ends in our DFT code, with the learned potential PET-MAD choosing the steps, 2 runs (91 atoms): 427 to 457 s each on 16 vCPUs (AMD EPYC).", "rev-vdW-DF2 relaxation of a slab in our DFT code (87 atoms): 33 s on 16 vCPUs (AMD EPYC).", "rev-vdW-DF2 single point on a slab in our DFT code, with a search for lower electronic states, 3 runs (87 to 91 atoms): 16 to 295 s each on 16 vCPUs (AMD EPYC).", "r²SCAN+rVV10 single point on a slab in our DFT code, with a search for lower electronic states, 2 runs (87 to 91 atoms): 126 to 183 s each on 16 vCPUs (AMD EPYC).", "optB88-vdW single point on a slab in our DFT code, with a search for lower electronic states, 2 runs (87 to 91 atoms): 36 to 57 s each on 16 vCPUs (AMD EPYC).", "RPBE single point on a slab in our DFT code, with a search for lower electronic states, 2 runs (87 to 91 atoms): 31 to 61 s each on 16 vCPUs (AMD EPYC).", "searches for saddles and their ends with a learned potential, and not DFT (91 atoms): 17 s on one shared H100.", "rev-vdW-DF2 force constants of an adsorbate by finite differences in our DFT code (91 atoms): 403 s on 16 vCPUs (AMD EPYC)."]}